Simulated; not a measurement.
{"formula": "Hf2CrB6", "space_group": "P6/mmm", "property": "electric field gradients and quadrupole couplings", "method": {"name": "r²SCAN", "program": "dft", "known_error": "In our tests on 74 crystals, none a known magnet or with a U, 83 quadrupole couplings lay typically 10% from the measured ones, but small ones can be far off, and in four salts with nearly degenerate d orbitals Fe's Mössbauer splittings were mostly 1.6 to 3 times too large."}, "notes": ["The gradients are for atoms at rest. Vzz is the tensor's principal value of largest size. A coupling is the size of eQVzz/h, for the isotope's tabulated quadrupole moment Q (Stone, IAEA, INDC(NDS)-0833, 2021).", "Spin–orbit coupling is left out, which can move the gradients at and beside Hf. In our tests it moved some heavy elements' by next to nothing, and Bi's in Bi₂Se₃ by over half.", "The gradients are those of the magnetic state, whose order, uneven filling of the orbitals or slight distortion can give a site a gradient or an asymmetry that the structure's symmetry forbids. Where it makes a site's atoms differ, the largest is given. An NQR line leaves out the hyperfine field of that order, which would split it.", "The remaining notes are on the crystal's structure and ground state.", "r²SCAN puts the magnetic metals Cr, Fe and Co too low in energy beside many of their compounds, so one that has been made can seem unstable, most of all where that element is among its competing phases.", "r²SCAN can give a metal moments that are too large, or that the real one lacks, and can choose the wrong order."], "caution": "Some of these results are doubtful; see the notes after them.", "values": {"sites": {"Hf": {"Vzz_1e21_V_per_m2": 9.37, "asymmetry": 0.0, "isotope": "177Hf", "quadrupole_coupling_size_MHz": 763, "highest_NQR_line_MHz": 164}, "Cr": {"Vzz_1e21_V_per_m2": 2.57, "asymmetry": 0.0, "isotope": "53Cr", "quadrupole_coupling_size_MHz": 9.31, "highest_NQR_line_MHz": 4.66}, "B": {"Vzz_1e21_V_per_m2": -0.51, "asymmetry": 0.16, "Vzz_axis": "at right angles to c", "isotope": "11B", "quadrupole_coupling_size_MHz": 0.505, "highest_NQR_line_MHz": 0.253}}}, "structure": {"cell": {"a": 5.343, "c": 3.394}, "sites": [["Hf", "2c", "1/3", "2/3", 0], ["Cr", "1a", 0, 0, 0], ["B", "6k", 0.329, 0, 0.5]], "relaxed_in": "r²SCAN", "starting_structure": "a guess, made by putting other elements into a known structure and scaling its cell"}, "ground_state": {"method": "r²SCAN", "program": "dft", "energy_above_hull_meV_per_atom": 57, "magnetic_order": "ferromagnetic"}, "notes_on_the_results": {"notes": ["By Löwdin's projections, B's p orbital along the axis of Vzz holds 0.88 electrons, and the two across it 0.87 each on average. These counts move charge from anions to cations, so they compare only between sites with like neighbours, and to about 0.03 electron. In our tests an imbalance of under 0.2 electron followed the gradient poorly.", "At Hf and Cr, a coarser mesh of k-points may change the gradient by up to a quarter, or by 0.04 × 10²¹ V/m² where it is small."]}, "run_times": {"this_property": ["r²SCAN single point with electric field gradients, 2 runs (9 atoms, spin-polarised): 21 s (2,736 k-points) and 42 s (5,400 k-points) on 16 vCPUs (AMD EPYC).", "r²SCAN single point (9 atoms, 1,215 k-points, spin-polarised): 46 s on 4 vCPUs (AMD EPYC).", "Together these used 20 vCPU-minutes."]}}